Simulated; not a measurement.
{"formula": "SrGa2(SeO3)4", "space_group": "P-1", "property": "Bader charges", "method": {"name": "r²SCAN, with Bader's analysis of the density", "program": "our DFT code", "known_error": "In our tests on over 100 crystals, our DFT code's and VASP's mean charges of an element differed by 0.01 e in the median, and by about 0.3 e at most, in perchlorates, where our DFT code's match a calculation with all the electrons."}, "notes": ["A Bader charge is not an oxidation state: in a salt it's usually smaller, and in an alloy it also counts how the atoms share the space.", "Our own script averages the atoms' charges, and gives any maximum of the density on a bond between two like atoms of a non-metal or metalloid to those atoms.", "The remaining notes are on the crystal's structure and ground state.", "The gap in r²SCAN is typically 20 to 30% too narrow, by our tests."], "values": {"mean_charges_e": {"Sr": 1.72, "Ga": 2.06, "Se": 2.08, "O": -1.18}, "mean_basin_volumes_Å3": {"Sr": 17.7, "Ga": 7.0, "Se": 14.8, "O": 14.3}}, "structure": {"cell": {"a": 5.148, "b": 6.886, "c": 14.879, "alpha": 85.79, "beta": 89.32, "gamma": 84.36}, "sites": [["Sr", "2i", 0.0725, 0.0067, 0.2507], ["Ga", "1a", 0, 0, 0], ["Ga", "1b", 0, 0, 0.5], ["Ga", "2i", 0.466, 0.4982, 0.249], ["Se", "2i", 0.0325, 0.5559, 0.6218], ["Se", "2i", 0.0372, 0.4445, 0.8797], ["Se", "2i", 0.4617, 0.1975, 0.5856], ["Se", "2i", 0.4849, 0.1961, 0.0834], ["O", "2i", 0.0015, 0.282, 0.9688], ["O", "2i", 0.0705, 0.7148, 0.5316], ["O", "2i", 0.121, 0.6516, 0.2061], ["O", "2i", 0.1927, 0.6519, 0.7073], ["O", "2i", 0.2027, 0.063, 0.6043], ["O", "2i", 0.2166, 0.9286, 0.8933], ["O", "2i", 0.2864, 0.3843, 0.3521], ["O", "2i", 0.2944, -0.0113, 0.4166], ["O", "2i", 0.2994, 1.0039, 0.081], ["O", "2i", 0.3606, 0.3929, 0.8561], ["O", "2i", 0.3972, 0.2542, 0.1907], ["O", "2i", 0.4958, 0.7514, 0.3051]], "relaxed_in": "r²SCAN", "starting_structure": "a calculated one from the Open Quantum Materials Database"}, "ground_state": {"method": "r²SCAN", "program": "our DFT code", "energy_above_hull_meV_per_atom": 0, "magnetic_order": "none"}, "run_times": {"this_property": ["Our DFT code, r²SCAN single point with Bader charges (38 atoms, 80 k-points): 37 s on 16 vCPUs (AMD EPYC)."]}}